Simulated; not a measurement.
{"formula": "CuS", "space_group": "P6_3/mmc", "property": "relaxed structure and ground state", "method": {"name": "PBE", "program": "dft", "in_general": "The crystal is relaxed with density functional theory in a plane-wave PAW code, using PBE, a GGA functional, with spin. DFT starts from a learned potential's guess (PET-MAD or PET-OMat) where that lies near the starting structure, and from the starting structure too where the guess goes far. A few collinear magnetic orders are tried wherever a moment survives, and the relaxation keeps the starting symmetry unless such an order lowers it. All this is at 0 K, for perfectly ordered crystals, without zero-point energy, spin–orbit coupling, a Hubbard U or long-range dispersion forces."}, "structure": {"cell": {"a": 3.805, "c": 16.5}, "sites": [["Cu", "2c", "1/3", "2/3", 0.25], ["Cu", "4f", "1/3", "2/3", 0.607], ["S", "2d", "1/3", "2/3", 0.75], ["S", "4e", 0, 0, 0.0643]], "relaxed_in": "PBE", "starting_structure": "a measured one from the Crystallography Open Database", "before_relaxation": {"space_group": "P6_3/mmc", "cell": {"a": 3.796, "c": 16.382}, "sites": [["Cu", "2c", "1/3", "2/3", 0.25], ["Cu", "4f", "1/3", "2/3", 0.6072], ["S", "2d", "1/3", "2/3", 0.75], ["S", "4e", 0, 0, 0.0637]]}}, "values": {"volume_Å3_per_atom": 17.24, "density_g_per_cm3": 4.6, "formation_energy_eV_per_atom": -0.202, "band_gap_eV": 0.0, "magnetic_order": "none"}, "measured": ["Measured at an unlisted temperature: a = 3.796 Å and c = 16.382 Å (Ohmasa et al., Mineralogical Journal, 1977; COD 9009723). The relaxed volume is 1.2% larger. In the measured cell, the relaxed fractional coordinates put every atom within 0.01 Å of its measured place."], "notes_on_the_results": {"notes": ["Relaxed CuS: space group P6_3/mmc, 12 atoms in the primitive cell, 17.24 Å³ per atom, 4.60 g/cm³", "Neighbours: Cu1 has 3 S at 2.20 Å [CuS₃ trigonal plane]. Cu2 has 4 S (3 at 2.31 and 1 at 2.36 Å) [CuS₄ tetrahedron]. S1 has 5 Cu (3 at 2.20 and 2 at 2.36 Å). S2 has 1 S at 2.12 Å and 3 Cu at 2.31 Å. The shortest Cu–Cu distance is 3.22 Å.", "Formation energy: −0.202 eV per atom, from fcc Cu (space group Fm-3m) and orthorhombic S₈ (space group Fddd).", "Magnetism: no moments. No lower state came from starting with parallel spins.", "Band gap (PBE): none, so it is a metal. The density of states at the Fermi level, averaged over about 0.1 eV, is 0.30 per eV per atom."]}, "run_times": {"this_calculation": ["PBE single point, 5 runs (12 atoms): from 4 s (243 k-points, light settings) to 16 s (243 k-points, spin-polarised, light settings) on 4 vCPUs (AMD EPYC), summing to 48 s.", "PBE relaxation (12 atoms, 300 k-points, 6 steps): 34 s on 4 vCPUs (AMD EPYC).", "PBE single point with band energies (12 atoms, 300 k-points, bands at 114 k-points): 19 s on 4 vCPUs (AMD EPYC).", "Together these used 6.7 vCPU-minutes."]}}